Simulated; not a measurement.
{"formula": "Cs2BaPa2O7", "space_group": "I4/mmm", "property": "spin–orbit splittings at the band edges", "method": {"name": "r²SCAN with spin–orbit coupling", "program": "dft", "known_error": "In our tests on 11 semiconductors with no atom heavier than tellurium, r²SCAN's split-off energies were typically 5% under the measured ones (in Carrier and Wei, arXiv:cond-mat/0403409), while its gaps are usually too narrow, and its spin splittings have had only one test against measurement (Sakano et al., arXiv:1205.3005)."}, "notes": ["The bands, and so the gap, were made self-consistent with spin–orbit coupling, with no atom moved.", "The crystal has an inversion, which with time reversal keeps every level twofold, so no band's spins are split.", "Coordinates of k are in the reciprocal axes of the conventional cell.", "The remaining notes are on the crystal's structure and ground state.", "Few compounds of Pa have been made, so a missing competing phase is likelier than usual.", "Where empty 5f levels set the gap, that in r²SCAN can be far narrower than a hybrid functional's, and we haven't tested it against measurement.", "With spin–orbit coupling a gap in r²SCAN is usually too narrow, so it needn't be nearer the real one than the gap without."], "structure": {"cell": {"a": 4.439, "c": 23.931}, "sites": [["Cs", "4e", 0, 0, 0.1938], ["Ba", "2a", 0, 0, 0], ["Pa", "4e", 0, 0, 0.4076], ["O", "2b", 0, 0, 0.5], ["O", "4e", 0, 0, 0.3234], ["O", "8g", 0, 0.5, 0.0823]], "relaxed_in": "r²SCAN", "starting_structure": "a calculated one from the Alexandria database"}, "values": {"r²SCAN_gap_without_the_coupling_eV": 3.4, "r²SCAN_gap_with_the_coupling_eV": 2.97, "valence_top_at": "zone-boundary point k = (0, 0, 1)", "conduction_bottom_at": "zone-boundary point k = (0.5, 0.5, 0)", "valence_spin_splitting_meV": 0, "valence_spin_splitting_coefficient_α_eV_Å": 0, "conduction_spin_splitting_meV": 0, "conduction_spin_splitting_coefficient_α_eV_Å": 0}, "ground_state": {"method": "r²SCAN", "program": "dft", "energy_above_hull_meV_per_atom": 0, "magnetic_order": "none"}, "notes_on_the_results": {"notes": ["Without the coupling, neither edge is a threefold level that lies clear of the other bands, so no split-off energy is given."]}, "run_times": {"this_property": ["r²SCAN+SOC single point with band energies (12 atoms, 49 k-points, with a search for the band edges over many further k-points): 15 s on 16 vCPUs (AMD EPYC)."]}}